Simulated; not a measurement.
{"formula": "Sr3ScNb2O9", "space_group": "P-3m1", "property": "electric field gradients and quadrupole couplings", "method": {"name": "r²SCAN", "program": "dft", "known_error": "In our tests on 74 crystals, 83 quadrupole couplings of various elements lay typically 10% from the measured ones, and within 25% four times in five, though small ones can be far off."}, "notes": ["The gradients are for atoms at rest. Vzz is the tensor's principal value of largest size. A coupling is the size of eQVzz/h, for the isotope's tabulated quadrupole moment Q (Stone, IAEA, INDC(NDS)-0833, 2021). A site's number counts its element's sites in the structure's order."], "caution": "Some of these results are doubtful; see the notes after them.", "structure": {"cell": {"a": 5.721, "c": 7.002}, "sites": [["Sr", "1a", 0, 0, 0], ["Sr", "2d", "1/3", "2/3", 0.3381], ["Sc", "1b", 0, 0, 0.5], ["Nb", "2d", "1/3", "2/3", 0.8308], ["O", "3e", 0.5, 0, 0], ["O", "6i", 0.1699, 0.8301, 0.6719]], "relaxed_in": "r²SCAN", "starting_structure": "a calculated one from the Alexandria database"}, "values": {"sites": {"Sr1": {"Vzz_1e21_V_per_m2": -0.84, "asymmetry": 0.0, "isotope": "87Sr", "quadrupole_coupling_size_MHz": 6.21, "highest_NQR_line_MHz": 1.03}, "Sr2": {"Vzz_1e21_V_per_m2": 0.35, "asymmetry": 0.0, "isotope": "87Sr", "quadrupole_coupling_size_MHz": 2.57, "highest_NQR_line_MHz": 0.429}, "Sc": {"Vzz_1e21_V_per_m2": -0.27, "asymmetry": 0.0, "isotope": "45Sc", "quadrupole_coupling_size_MHz": 1.44, "highest_NQR_line_MHz": 0.309}, "Nb": {"Vzz_1e21_V_per_m2": 0.18, "asymmetry": 0.0, "Vzz_axis": "along c", "isotope": "93Nb", "quadrupole_coupling_size_MHz": 1.37, "highest_NQR_line_MHz": 0.229}, "O1": {"Vzz_1e21_V_per_m2": -0.54, "asymmetry": 0.51, "isotope": "17O", "quadrupole_coupling_size_MHz": 0.337, "highest_NQR_line_MHz": 0.097}, "O2": {"Vzz_1e21_V_per_m2": -1.22, "asymmetry": 0.04, "isotope": "17O", "quadrupole_coupling_size_MHz": 0.752, "highest_NQR_line_MHz": 0.226}}}, "ground_state": {"method": "r²SCAN", "program": "dft", "energy_above_hull_meV_per_atom": 21, "magnetic_order": "none"}, "notes_on_the_results": {"notes": ["At Nb, a coarser mesh of k-points changes the gradient by 9%.", "By Löwdin's projections, Nb's d orbitals hold 3.21 electrons, and dxy + dx²−y² − (dxz + dyz)/2 − dz² is −0.01, with z along the axis of Vzz. These counts move charge from anions to cations, so they compare only between sites with like neighbours, and to about 0.03 electron. A positive imbalance makes Vzz more positive, but uneven p orbitals, which aren't counted, often outweigh it.", "At Sr1, Sr2, Sc, O1 and O2, a coarser mesh of k-points may change the gradient by up to a quarter, or by 0.04 × 10²¹ V/m² where it is small.", "The remaining notes are on the crystal's structure and ground state.", "The ground state's Fermi level lies about 0.5 eV above a gap of about 3.1 eV, with 1 electron between them for every 15 atoms."]}, "run_times": {"this_property": ["r²SCAN single point with electric field gradients, 2 runs (15 atoms): 11 s (525 k-points) and 16 s (972 k-points) on 16 vCPUs.", "r²SCAN single point (15 atoms, 525 k-points): 10 s on 16 vCPUs (AMD EPYC).", "Together these used 9.9 vCPU-minutes."]}}